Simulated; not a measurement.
{"formula": "NdRuSi", "space_group": "P4/nmm", "property": "Bader charges", "method": {"name": "r²SCAN, with Bader's analysis of the density", "program": "our DFT code", "known_error": "In our tests on ten compounds of lanthanides with 4f in the core, our DFT code's charge on the lanthanide was 0.03 to 0.08 e higher than VASP's, and no other element's differed by more."}, "notes": ["A Bader charge is not an oxidation state: in a salt it's usually smaller, and in an alloy it also counts how the atoms share the space.", "Our own script averages the atoms' charges, and gives any maximum of the density on a bond between two like atoms of a non-metal or metalloid to those atoms.", "Electrons between the atoms, as in an electride, count as an atom's unless the density has a maximum there.", "The remaining notes are on the crystal's structure and ground state.", "Nd is calculated as trivalent, with its 4f electrons held in the core, so their moment and levels are left out. Its PAW file is pslibrary's, regenerated with an added f projector that was set by agreement with VASP."], "values": {"mean_charges_e": {"Nd": 1.32, "Ru": -1.01, "Si": -0.31}, "mean_basin_volumes_Å3": {"Nd": 23.2, "Ru": 18.7, "Si": 19.9}}, "structure": {"origin_choice": 2, "cell": {"a": 4.218, "c": 6.95}, "sites": [["Nd", "2c", 0.25, 0.25, 0.3185], ["Ru", "2a", 0.75, 0.25, 0], ["Si", "2c", 0.25, 0.25, 0.8291]], "relaxed_in": "r²SCAN", "starting_structure": "a measured one from the Crystallography Open Database"}, "ground_state": {"method": "r²SCAN", "program": "our DFT code", "energy_above_hull_meV_per_atom": 0, "magnetic_order_without_4f_moments": "none"}, "run_times": {"this_property": ["Our DFT code, r²SCAN single point with Bader charges (6 atoms, 720 k-points): 27 s on 4 vCPUs (AMD EPYC)."]}}